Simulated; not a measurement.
{"formula": "CeP5", "space_group": "P2_1/m", "property": "Raman spectrum", "method": {"name": "harmonic modes at Γ, from force constants by displacements in r²SCAN", "program": "The DFT code, with our own scripts for the modes and their symmetries", "known_error": "In our tests on 11 magnets with a gap, ten of them with a U, half of 62 measured Raman lines were met within 1.2%, and nine in ten within 3.8%."}, "notes": ["Only a few kinds of bond are examined in naming a mode's motion, so it may also stretch others.", "The magnetic order has less symmetry than the atoms, and the modes are averaged over its domains, so any splitting that it causes is left out.", "Scattering by magnons is left out.", "The k-points can move a metal's low modes far: in our tests a denser mesh raised one by half in one metal, and made a large imaginary one real in another.", "The remaining notes are on the crystal's structure and ground state.", "The measured crystal that matches it was made under high pressure, and may be only metastable at normal pressure.", "r²SCAN leaves the 4f electron of trivalent Ce at the Fermi level, which can make an insulator a metal. A partly filled 4f shell has several states in r²SCAN, and a calculation can end in one that is up to 0.1 eV per atom above the lowest.", "In our tests on intermetallic compounds and pnictides of trivalent Ce, HSE06 closed so narrow a gap in about half, and widened it in most others. So the gap in r²SCAN can be too wide as well as too narrow, and the crystal may be a metal.", "r²SCAN can choose the wrong magnetic order, or give one to a crystal that really has none."], "caution": "Some of these results are doubtful; see the notes after them.", "structure": {"cell": {"a": 4.924, "b": 9.637, "c": 5.545, "beta": 105.11}, "sites": [["Ce", "2e", 0.0347, 0.25, 0.3712], ["P", "2e", 0.2895, 0.25, 0.9264], ["P", "4f", 0.2937, 0.5402, 0.3914], ["P", "4f", 0.3803, 0.5905, 0.0377]], "relaxed_in": "r²SCAN", "starting_structure": "a measured one from the Crystallography Open Database"}, "values": {"lines_allowed_by_symmetry": 18, "strongest_line_cm-1": null, "strongest_line_percent_of_area": null, "strongest_line_efficiency_1e-9_per_cm_per_sr": null, "total_efficiency_1e-9_per_cm_per_sr": null, "lines": [{"frequency_cm-1": 67, "symmetry": "Ag", "kinetic_energy_and_motion": "Ce 92%"}, {"frequency_cm-1": 87, "symmetry": "Ag", "kinetic_energy_and_motion": "Ce 84%, P 16%"}, {"frequency_cm-1": 109, "symmetry": "Bg", "kinetic_energy_and_motion": "Ce 84%, P 16%"}, {"frequency_cm-1": 129, "symmetry": "Ag", "kinetic_energy_and_motion": "P 99%"}, {"frequency_cm-1": 182, "symmetry": "Bg", "kinetic_energy_and_motion": "P 87%"}, {"frequency_cm-1": 217, "symmetry": "Ag", "kinetic_energy_and_motion": "P 91%"}, {"frequency_cm-1": 220, "symmetry": "Bg", "kinetic_energy_and_motion": "P 98%"}, {"frequency_cm-1": 255, "symmetry": "Ag", "kinetic_energy_and_motion": "P 88%"}, {"frequency_cm-1": 284, "symmetry": "Bg", "kinetic_energy_and_motion": "P 99%"}, {"frequency_cm-1": 301, "symmetry": "Ag", "kinetic_energy_and_motion": "P 99%"}, {"frequency_cm-1": 383, "symmetry": "Bg", "kinetic_energy_and_motion": "P 100%; stretches P–P"}, {"frequency_cm-1": 409, "symmetry": "Ag", "kinetic_energy_and_motion": "P 100%; stretches P–P"}, {"frequency_cm-1": 427, "symmetry": "Bg", "kinetic_energy_and_motion": "P 100%; stretches P–P"}, {"frequency_cm-1": 438, "symmetry": "Ag", "kinetic_energy_and_motion": "P 100%; stretches P–P"}, {"frequency_cm-1": 453, "symmetry": "Bg", "kinetic_energy_and_motion": "P 100%; stretches P–P"}, {"frequency_cm-1": 458, "symmetry": "Ag", "kinetic_energy_and_motion": "P 100%; stretches P–P"}, {"frequency_cm-1": 465, "symmetry": "Bg", "kinetic_energy_and_motion": "P 100%; stretches P–P"}, {"frequency_cm-1": 497, "symmetry": "Ag", "kinetic_energy_and_motion": "P 100%; stretches P–P"}], "optical_modes_by_where_symmetry_allows_them": {"Raman": "10Ag + 8Bg", "infrared": "7Au + 8Bu"}}, "ground_state": {"method": "r²SCAN", "program": "dft", "energy_above_hull_meV_per_atom": 0, "magnetic_order": "antiferromagnetic", "kind_of_order_is_decided_in_this_method": false}, "notes_on_the_results": {"notes": ["The lines' areas aren't calculated. The DFT code gives a magnet's only in a GGA, and in PBEsol without a U this one has no gap, or almost none.", "Its stability wasn't tested further by a spectrum from frozen waves.", "The remaining notes are on the crystal's structure and ground state.", "The magnetic order is undecided, since the lowest states are too close to rank with confidence."]}, "run_times": {"this_property": ["r²SCAN finite-difference Γ-point phonons with their ground state (24 atoms, 192 k-points, spin-polarised): 6.0 h on 16 vCPUs (Intel Xeon).", "PBEsol single point (24 atoms, 20 k-points, spin-polarised): 30 s on 4 vCPUs (Intel Xeon).", "Together these used 96 vCPU-hours."]}}